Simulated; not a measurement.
{"formula": "Sr4Au3Ge", "space_group": "Pmm2", "property": "Mössbauer parameters", "of": {"nucleus": "197Au"}, "method": {"name": "r²SCAN", "program": "dft", "known_error": "Those of linear gold(I) were 11 to 38% too small, and those of square-planar gold(III) up to 1.9 mm/s off, most of all where the measured one is near zero."}, "notes": ["Spin–orbit coupling is left out, which can move the gradients at and beside Au. In our tests it moved some heavy elements' by next to nothing, and Bi's in Bi₂Se₃ by over half.", "The line was fitted to shifts from −1.47 to +2.45 mm/s, so one outside that range may be further off."], "structure": {"cell": {"a": 4.349, "b": 4.655, "c": 11.648}, "sites": [["Sr", "1a", 0, 0, 0], ["Sr", "1b", 0, 0.5, 0.2707], ["Sr", "1c", 0.5, 0, 0.4926], ["Sr", "1d", 0.5, 0.5, 0.7779], ["Au", "1a", 0, 0, 0.7104], ["Au", "1b", 0, 0.5, 0.56], ["Au", "1c", 0.5, 0, 0.2087], ["Ge", "1d", 0.5, 0.5, 0.0603]], "relaxed_in": "r²SCAN", "starting_structure": "a calculated one from the Alexandria database"}, "values": {"sites": {"Au1": {"isomer_shift_mm_per_s": null, "quadrupole_splitting_mm_per_s": 1.57, "Vzz_1e21_V_per_m2": 14.0, "asymmetry": 0.59, "Vzz_axis": "along a"}, "Au2": {"isomer_shift_mm_per_s": null, "quadrupole_splitting_mm_per_s": 1.54, "Vzz_1e21_V_per_m2": 14.1, "asymmetry": 0.43, "Vzz_axis": "along a"}, "Au3": {"isomer_shift_mm_per_s": null, "quadrupole_splitting_mm_per_s": 3.69, "Vzz_1e21_V_per_m2": 34.3, "asymmetry": 0.31, "Vzz_axis": "along a"}}}, "ground_state": {"method": "r²SCAN", "program": "dft", "energy_above_hull_meV_per_atom": 52, "magnetic_order": "none"}, "notes_on_the_results": {"notes": ["The parameters are for atoms at rest. Velocities are for the γ ray of 77.3 keV. The splitting has the sign of eQVzz, for the ground level's tabulated quadrupole moment Q of +547 mb (Stone, IAEA, INDC(NDS)-0833, 2021). A site's number counts its element's sites in the structure's order.", "At Au1 the isomer shift comes out as +6.61 mm/s.", "At Au2 the isomer shift comes out as +6.65 mm/s.", "At Au3 the isomer shift comes out as +5.67 mm/s.", "By Löwdin's projections in the DFT code, Au1's d orbitals hold 9.72 electrons, and dxy + dx²−y² − (dxz + dyz)/2 − dz² is 0.00, with z along the axis of Vzz; Au2's d orbitals hold 9.72 electrons, and dxy + dx²−y² − (dxz + dyz)/2 − dz² is 0.00, with z along the axis of Vzz; Au3's d orbitals hold 9.66 electrons, and dxy + dx²−y² − (dxz + dyz)/2 − dz² is −0.02, with z along the axis of Vzz. These counts move charge from anions to cations, so they compare only between sites with like neighbours, and to about 0.03 electron. A positive imbalance makes Vzz more positive, but uneven p orbitals, which aren't counted, often outweigh it.", "The isomer shift is against a source in Pt, from the density at the nucleus by a straight line that is fitted to the measured shifts of 12 sites. It misses those by nearly a fifth of their range, so the shift isn't given as a value."]}, "run_times": {"this_property": ["r²SCAN single point with electric field gradients (8 atoms, 1,680 k-points): 4.7 min on 4 vCPUs (Intel Xeon).", "r²SCAN single point with electric field gradients on a coarser k-mesh as a check (8 atoms, 792 k-points): 3.0 min on 4 vCPUs (Intel Xeon).", "r²SCAN single point (8 atoms, 384 k-points): 50 s on 4 vCPUs (Intel Xeon).", "Together these used 34 vCPU-minutes."]}}